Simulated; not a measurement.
{"formula": "V4AlC2As", "space_group": "P-6m2", "property": "plasma frequency and Fermi velocity", "method": {"name": "r²SCAN", "program": "The DFT code and BoltzTraP2 26.3.1", "known_error": "In our tests on 28 metals, its plasma frequencies missed the measured ones by 13% in the median and were mostly too high, most of all in the magnets Fe and FeSn, at 1.7 and 2.6 times the measured."}, "notes": ["BoltzTraP2 interpolated the bands from 208 irreducible k-points. The sums over the Fermi surface are at 300 K, without spin–orbit coupling. The plasma frequency is Drude's, unscreened. All electrons are taken to have one mean free path λ, which isn't calculated. Correlations that make electrons heavier are left out."], "structure": {"cell": {"a": 2.996, "c": 12.183}, "sites": [["V", "2g", 0, 0, 0.3514], ["V", "2h", "1/3", "2/3", 0.1744], ["Al", "1a", 0, 0, 0], ["C", "2i", "2/3", "1/3", 0.2604], ["As", "1d", "1/3", "2/3", 0.5]], "relaxed_in": "r²SCAN", "starting_structure": "a calculated one from the Open Quantum Materials Database"}, "values": {"plasma_frequency_eV": 3.2, "rms_fermi_velocity_1e5_m_per_s": 3.06, "resistivity_times_mean_free_path_1e-16_ohm_m2": 16.1, "lowest_plasma_frequency_eV": 1.44, "highest_plasma_frequency_eV": 3.78, "resistivity_times_mean_free_path_along_best_axis_1e-16_ohm_m2": 11.6, "resistivity_times_mean_free_path_along_worst_axis_1e-16_ohm_m2": 71.2}, "ground_state": {"method": "r²SCAN", "program": "dft", "energy_above_hull_meV_per_atom": 52, "magnetic_order": "none"}, "notes_on_the_results": {"notes": ["The plasma frequency is 3.78 eV in the ab plane and 1.44 along c, with a root mean square of 3.20. On their own k-mesh, these sums have 0.50 states per eV and atom at the Fermi level.", "The resistivity times λ is 11.6 × 10⁻¹⁶ Ω m² in the ab plane and 71.2 along c, with a harmonic mean of 16.1."]}, "run_times": {"this_property": ["r²SCAN single point with band energies, 2 runs (8 atoms, 676 k-points): 11 s (bands at 90 k-points) and 15 s (bands at 208 k-points) on 4 vCPUs (AMD EPYC).", "r²SCAN single point with band energies (8 atoms, 676 k-points, bands at 320 k-points): 13 s on 16 vCPUs (Intel Xeon).", "BoltzTraP2, band interpolation and Boltzmann transport, 2 runs (8 atoms, 6 bands): 3 s (90 irreducible k-points) and 4 s (208 irreducible k-points) on 4 vCPUs (AMD EPYC).", "Together these used 5.7 vCPU-minutes."]}}